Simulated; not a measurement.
{"formula": "TcH3C2O2Cl2", "space_group": "P-1", "property": "dielectric response", "method": {"name": "r²SCAN+rVV10 finite displacements for the vibrations and the Born charges, by forces and Berry phases, and HSE06 perturbation theory for the electronic permittivity, at 0 K, in its magnetic order", "program": "dft", "known_error": "In our tests of this method on magnetic insulators in which HSE06 gave a value, most of them with a U, the electronic permittivity was typically 5% from the measured one (12 crystals, whose mean errors reached 10%), and the static one typically 7% (15, many measured at room temperature, whose mean errors reached 21%), but no tested crystal was molecular or hydrogen-bonded or was made of layers or chains or had a moment on a 4d or 5d metal."}, "notes": ["Harmonic stretches of bonds to H lie several per cent above the real ones.", "Any group that turns in the real crystal, and would add to the static permittivity, is held here in one orientation.", "The indices and the reflectance, at normal incidence, hold well below the gap and above the vibrations, and the polarisability is by Clausius and Mossotti's relation. A single permittivity is a mean over directions, and the single index and the reflectance follow from the mean electronic permittivity. The principal indices are listed lowest first, and the birefringence is their spread.", "Tensors have x along a and y in the plane of a and b, and a Born tensor is that of the atom at its site's listed position, with a row for each direction of the field. An element's sites are numbered in the structure's order.", "The listed frequencies are harmonic, at Γ and transverse, with each degenerate set given once. Stability away from Γ wasn't calculated.", "The remaining notes are on the crystal's structure and ground state.", "Without a U, the gap in r²SCAN+rVV10 of a compound with moments on an open d shell can be several times too narrow.", "r²SCAN+rVV10 can choose the wrong magnetic order, or give one to a crystal that really has none."], "caution": "Some of these results are doubtful; see the notes after them.", "values": {"static_permittivity": 4.61, "electronic_permittivity": 3.45, "ionic_permittivity": 1.16, "refractive_index": 1.86, "principal_refractive_indices": [1.743, 1.821, 1.999], "birefringence": 0.256, "reflectance_below_the_gap": 0.09, "electronic_polarisability_Å3_per_formula_unit": 14.4, "static_permittivity_tensor": [[5.78, -0.32, 0.29], [-0.32, 4.11, -0.15], [0.29, -0.15, 3.93]], "electronic_permittivity_tensor": [[4.0, -0.02, 0.01], [-0.02, 3.24, -0.13], [0.01, -0.13, 3.12]], "born_charges_e": [{"site": "Tc", "mean": 2.7, "tensor": [[2.51, -0.56, 0.64], [-0.52, 2.95, 0.19], [0.49, 0.04, 2.65]]}, {"site": "H1", "mean": 0.14, "tensor": [[0.09, 0.01, -0.04], [-0.04, 0.07, -0.13], [-0.05, -0.08, 0.25]]}, {"site": "H2", "mean": 0.09, "tensor": [[0.04, -0.04, 0.04], [-0.03, 0.08, -0.1], [-0.04, -0.08, 0.14]]}, {"site": "H3", "mean": 0.12, "tensor": [[0.23, -0.01, -0.01], [-0.04, -0.01, 0.03], [-0.05, 0, 0.14]]}, {"site": "C1", "mean": 1.57, "tensor": [[1.67, 0.41, -0.29], [0.43, 1.2, 0.86], [-0.21, 0.8, 1.84]]}, {"site": "C2", "mean": -0.28, "tensor": [[-0.06, 0.05, -0.05], [0.14, -0.15, -0.22], [0.07, -0.11, -0.64]]}, {"site": "O1", "mean": -1.26, "tensor": [[-1.17, -0.49, -0.12], [-0.45, -1.24, -0.91], [-0.14, -0.79, -1.37]]}, {"site": "O2", "mean": -1.26, "tensor": [[-1.1, 0.01, 0.44], [-0.08, -1.01, -0.86], [0.33, -0.71, -1.66]]}, {"site": "Cl1", "mean": -0.82, "tensor": [[-0.31, 0.06, -0.03], [0.18, -1.22, 0.86], [-0.13, 0.69, -0.94]]}, {"site": "Cl2", "mean": -1.0, "tensor": [[-1.9, 0.56, -0.58], [0.4, -0.68, 0.28], [-0.28, 0.25, -0.42]]}], "infrared_active_frequencies_cm-1": [81, 128, 131, 147, 164, 191, 234, 239, 259, 321, 344, 369, 409, 607, 615, 681, 963, 1040, 1049, 1360, 1395, 1451, 1462, 1507, 3039, 3112, 3158], "permittivity_that_each_adds": [0.02, 0.31, 0.05, 0.05, 0.03, 0.03, 0.02, 0.01, 0.01, 0.06, 0.11, 0.21, 0.09, 0.0, 0.0, 0.06, 0.0, 0.0, 0.01, 0.01, 0.02, 0.02, 0.02, 0.01, 0.0, 0.0, 0.0], "other_optical_frequencies_cm-1": [74, 79, 107, 123, 140, 153, 195, 212, 226, 270, 277, 289, 292, 342, 365, 385, 592, 606, 690, 971, 1030, 1052, 1368, 1414, 1445, 1454, 1487, 3041, 3113, 3157], "highest_polar_longitudinal_frequency_cm-1": 3158}, "structure": {"cell": {"a": 6.096, "b": 6.379, "c": 8.077, "alpha": 111.21, "beta": 97, "gamma": 108.58}, "sites": [["Tc", "2i", 0.1638, 0.0239, 0.4586], ["H", "2i", 0.2379, 0.7792, -0.031], ["H", "2i", 0.5219, 0.7583, 0.9555], ["H", "2i", 0.3416, 0.6225, 0.0777], ["C", "2i", 0.2158, 0.432, 0.7895], ["C", "2i", 0.3398, 0.6641, 0.9578], ["O", "2i", 0.0068, 0.6922, 0.2401], ["O", "2i", 0.3324, 0.3535, 0.6783], ["Cl", "2i", 0.135, 0.2025, 0.2613], ["Cl", "2i", 0.355, 0.8554, 0.6101]], "relaxed_in": "r²SCAN+rVV10", "starting_structure": "a measured one from the Crystallography Open Database"}, "ground_state": {"method": "r²SCAN+rVV10", "program": "dft", "energy_above_hull_meV_per_atom": 75, "magnetic_order": "antiferromagnetic"}, "notes_on_the_results": {"notes": ["Those differ slightly, which adds to the error of any difference between the runs, and can by itself fail a check.", "Perturbation theory here doesn't take r²SCAN with spin, so the electronic permittivity is HSE06's, on the same structure. The field's k-mesh was a little too coarse. So HSE06's response is corrected by half of the change that PBEsol+U shows from that mesh to a converged one, since HSE06's electronic permittivity changed by about that share in our tests. Uncorrected, the mean electronic permittivity is 3.43.", "Of the 1.16 that the ions add to the mean permittivity, 0.31 comes from the vibration at 128 cm⁻¹ (kinetic energy 67% Cl and 12% C), 0.21 from that at 369 cm⁻¹ (52% Cl and 41% Tc) and 0.11 from that at 344 cm⁻¹ (37% O, 24% C, 16% H and 14% Tc). The polar vibrations' mean frequency, weighted by what each adds and taken over inverse squares, is 193 cm⁻¹. That leaves out those under 128 cm⁻¹, which together add only 0.02.", "The lowest optical vibration's kinetic energy is 72% Cl and 17% O, and the highest one's 90% H.", "The structure's symmetry forbids piezoelectricity.", "For comparison, the crystal was relaxed again and calculated wholly in PBEsol, with a U of 3.5 eV on Tc, without dispersion forces. Its volume there is 28.4% larger. Its gap on the k-mesh is then 2.73 eV. Its largest moment is 1.9 μB, against 0.8. That gives a mean electronic permittivity of 3.13 and a static one of 4.36, with the lowest vibration at 33 cm⁻¹. That relaxation, and any run in PBEsol with phonons or Berry phases, count in this record's times, but not in its values."]}, "run_times": {"this_property": ["r²SCAN+rVV10 finite-difference Γ-point phonons with their ground state (40 atoms, 36 k-points, spin-polarised): 22 min on 16 vCPUs (AMD EPYC).", "r²SCAN+rVV10 single point with Berry-phase polarisation, 61 runs (40 atoms, 60 k-points, spin-polarised): 19 to 73 s each on 16 vCPUs, summing to 49 min.", "HSE06 single point (40 atoms, 12 k-points, spin-polarised): 45 s on 16 vCPUs (AMD EPYC).", "HSE06 DFPT permittivity and Born charges with their ground state (40 atoms, 12 k-points, spin-polarised): 53 min on 32 vCPUs (AMD EPYC).", "PBEsol+U single point, 3 runs (40 atoms, spin-polarised): from 10 s (24 k-points) to 23 s (80 k-points) on 16 vCPUs (AMD EPYC), summing to 44 s.", "PBEsol+U search for the lowest filling of the orbitals (40 atoms, 6 k-points, spin-polarised, light settings): 28 s on 4 vCPUs (AMD EPYC).", "PBEsol+U single point with band energies, 5 runs (40 atoms, spin-polarised): from 28 s (80 k-points, bands at 15 k-points) to 61 s (80 k-points, bands at 111 k-points) on 16 vCPUs (AMD EPYC), summing to 3.6 min.", "PBEsol+U DFPT permittivity and Born charges with their ground state (40 atoms, 12 k-points, spin-polarised): 2.5 min on 16 vCPUs (AMD EPYC).", "PBEsol+U DFPT permittivity and Born charges with their ground state (40 atoms, 36 k-points, further k-points of its own for the field's response, spin-polarised): 76 s on 16 vCPUs (AMD EPYC).", "PBEsol+U relaxation, 3 runs (40 atoms, spin-polarised): from 17 s (18 k-points, 2 steps) to 60 s (24 k-points, 17 steps) on 16 vCPUs (AMD EPYC), summing to 2.1 min.", "PBEsol+U DFPT Γ-point phonons, permittivity and Born charges with their ground state (40 atoms, 24 k-points, further k-points of its own for the field's response, spin-polarised): 5.9 min on 16 vCPUs (AMD EPYC).", "Together these used 52 vCPU-hours."]}}